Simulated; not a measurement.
{"formula": "Ti5Fe4Cu", "space_group": "P4/mmm", "property": "relaxed structure and formation energy", "method": {"name": "r²SCAN", "program": "dft", "known_error": "On magnetic metals in our tests, it missed measured formation enthalpies by 0.08 eV per atom and volumes by 2% on average. Its competing phases and elements may have used one too. Put on one zero, their energies agreed within 0.13 meV per atom in nine of ten, but about one magnetic run in fifty ended in another state."}, "notes": ["A learned potential took the relaxation's first steps, and DFT finished it. No distortion of lower symmetry was looked for, except any that an order of spins or orbitals brings, so the crystal may be unstable against one.", "The hull is built from a list of measured and predicted phases of these elements, in the same method. Most of those were relaxed by a learned potential and then loosely by DFT, which in a few left the potential's cell as it was.", "In our tests the cohesive energies of 22 transition metals missed by 0.4 eV per atom on average, and a compound carries its elements' errors in proportion.", "The states at the Fermi level are averaged over about 0.1 eV.", "A label such as Ti1 counts that element's sites, in the structure's order.", "The formation energy is relative to ω-Ti (lower in r²SCAN than its usual form), ferromagnetic bcc Fe and fcc Cu.", "Our list of phases has no other structure of this formula, so none was compared.", "r²SCAN puts the magnetic metals Cr, Fe and Co too low in energy beside many of their compounds, so one that has been made can seem unstable, most of all where that element is among its competing phases. In our tests, the formation energies of CoSb, Co₂P, Zr₂Co, HfCo₂, FeGe, FeSi and Cr₃Si lay about 0.1 to 0.2 eV per atom above measured ones, but those of Pt's alloys with Cr or Fe (CrPt₃, FePt, FePt₃ and Fe₃Pt) lay about as far below.", "r²SCAN can give a metal moments that are too large, or that the real one lacks, and can choose the wrong order."], "caution": "Some of these results are doubtful; see the notes after them.", "structure": {"cell": {"a": 2.975, "c": 15.047}, "sites": [["Ti", "1a", 0, 0, 0], ["Ti", "2g", 0, 0, 0.1959], ["Ti", "2g", 0, 0, 0.3916], ["Fe", "2h", 0.5, 0.5, 0.0984], ["Fe", "2h", 0.5, 0.5, 0.2974], ["Cu", "1d", 0.5, 0.5, 0.5]], "relaxed_in": "r²SCAN", "before_relaxation": {"source": "a calculated one from the Alexandria database", "space_group": "P4/mmm", "cell": {"a": 2.947, "c": 15.215}, "sites": [["Ti", "1a", 0, 0, 0], ["Ti", "2g", 0, 0, 0.1949], ["Ti", "2g", 0, 0, 0.3905], ["Fe", "2h", 0.5, 0.5, 0.0975], ["Fe", "2h", 0.5, 0.5, 0.2932], ["Cu", "1d", 0.5, 0.5, 0.5]]}}, "values": {"formation_energy_eV_per_atom": -0.187, "energy_above_hull_meV_per_atom": 24, "cohesive_energy_eV_per_atom": 4.78, "band_gap_eV": 0.0, "states_at_fermi_level_per_eV_per_atom": 0.58, "unenhanced_sommerfeld_coefficient_mJ_per_K2_per_mol_of_atoms": 1.36, "density_g_per_cm3": 6.56, "volume_Å3_per_atom": 13.32, "magnetic_order": "ferrimagnetic", "kind_of_order_is_decided_in_this_method": false, "net_moment_μB_per_formula_unit": 0.37, "dimensions_of_bonding": 3, "is_polar": false, "nearest_neighbours_Å": {"Ti–Fe": 2.54, "Ti–Cu": 2.66}, "neighbours": {"Ti1": "8 Fe at 2.57 Å and 6 Ti (2 at 2.95 and 4 at 2.97 Å)", "Ti2": "8 Fe (4 at 2.56 and 4 at 2.60 Å) and 6 Ti (1 at 2.94, 1 at 2.95 and 4 at 2.97 Å)", "Ti3": "4 Fe at 2.54 Å, 4 Cu at 2.66 Å and 6 Ti (1 at 2.94, 4 at 2.97 and 1 at 3.26 Å)", "Fe1": "8 Ti (4 at 2.56 and 4 at 2.57 Å) and 6 Fe (1 at 2.96, 4 at 2.97 and 1 at 2.99 Å)", "Fe2": "8 Ti (4 at 2.54 and 4 at 2.60 Å), 5 Fe (4 at 2.97 and 1 at 2.99 Å) and 1 Cu at 3.05 Å", "Cu": "8 Ti at 2.66 Å, 4 Cu at 2.97 Å and 2 Fe at 3.05 Å"}, "lowest_mixture_of_other_formulas": [{"formula": "TiFe", "space_group": "Pm-3m", "share_of_atoms": 0.8, "formation_energy_eV_per_atom": -0.228, "structure_is_from": "the Materials Project"}, {"formula": "TiCu", "space_group": "P4/nmm", "share_of_atoms": 0.2, "formation_energy_eV_per_atom": -0.143, "structure_is_from": "the Materials Project"}], "energy_above_that_mixture_meV_per_atom": 24}, "notes_on_the_results": {"notes": ["The relaxed crystal is itself among the listed phases, one from Alexandria.", "The magnetic order is undecided, since the lowest states are too close to rank with confidence."]}, "run_times": {"relaxation_and_ground_state": ["The learned potential PET-OMat, first guess at the structure, which DFT may not use (10 atoms): 11 s on 4 vCPUs (AMD EPYC).", "r²SCAN single point, 31 runs (10 atoms, spin-polarised): from 40 s (64 k-points) to 5.2 min (507 k-points, light settings) on 4 vCPUs (AMD EPYC), summing to 1.8 h.", "r²SCAN single point, 40 runs (spin-polarised, light settings): from 35 s to 5.6 min (both of those: 20 atoms, 196 k-points) on 16 vCPUs (AMD EPYC), summing to 72 min.", "r²SCAN relaxation, 5 runs: from 10 s (10 atoms, 324 k-points, 5 steps) to 98 s (20 atoms, 338 k-points, spin-polarised, 6 steps) on 16 vCPUs (AMD EPYC), summing to 3.5 min.", "r²SCAN single point, 12 runs (10 atoms): from 17 s (507 k-points, light settings) to 87 s (676 k-points, spin-polarised) on 4 vCPUs (AMD EPYC), summing to 7.9 min.", "r²SCAN single point, 3 runs (20 atoms, spin-polarised): from 25 s (196 k-points, light settings) to 35 s (338 k-points) on 16 vCPUs (AMD EPYC), summing to 90 s.", "r²SCAN single point, with its SCF unconverged, 6 runs (10 atoms, 507 k-points, spin-polarised, light settings): 3.6 to 7.4 min each on 4 vCPUs (AMD EPYC), summing to 37 min.", "r²SCAN single point with band energies (10 atoms, 676 k-points, bands at 169 k-points, spin-polarised): 26 s on 16 vCPUs (AMD EPYC).", "Together these used 31 vCPU-hours."]}}